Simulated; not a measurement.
{"formula": "NpFe4P12", "space_group": "Im-3", "property": "band gap", "method": {"name": "HSE06, without phonons or spin–orbit coupling", "program": "dft", "known_error": "We have no test on such magnets, and in our tests on four magnetic dioxides of actinides HSE06 missed the measured gap by 0.3 eV on average."}, "notes": ["The least direct gap is taken within one spin.", "If this gap lies between the filled and the empty d levels of Fe, HSE06 may overstate it, since in pyrite it sets such levels over 1 eV farther apart than GW does (Zhang and Jiang, 2021, Front. Chem. 9, 747972).", "HSE06's band edges were sought on its k-mesh, at points where the ground state's bands lie at or near their edges, and where its own levels pointed to a narrower gap. So a place that symmetry doesn't fix is usually taken from those bands, and is only rough.", "Spin–orbit coupling, which is left out, splits a partly filled f shell, and may change this gap markedly.", "Coordinates of k are in the reciprocal axes of the conventional cell.", "The remaining notes are on the crystal's structure and ground state.", "A partly filled 5f shell has several states in r²SCAN, and a calculation can end in one that is up to 0.1 eV per atom above the lowest, with another gap and another ranking of the magnetic orders.", "The ground state's moments on neptunium are the spins alone, without the orbital moments that spin–orbit coupling brings. The real moments on neptunium, and their order, may be quite different, or they may vanish.", "r²SCAN can choose the wrong magnetic order, or give one to a crystal that really has none."], "structure": {"cell": {"a": 7.743}, "sites": [["Np", "2a", 0, 0, 0], ["Fe", "8c", 0.25, 0.25, 0.25], ["P", "24g", 0, 0.151, 0.35]], "relaxed_in": "r²SCAN", "starting_structure": "a calculated one from the Materials Project"}, "values": {"band_gap_eV": 0.63, "gap_type": "indirect", "valence_top_at": "Γ", "conduction_bottom_at": "near k = (0.75, 0.25, 0.25)", "least_direct_gap_eV": 0.78, "least_direct_gap_at": "Γ", "band_gap_with_spin_orbit_eV": null}, "ground_state": {"method": "r²SCAN", "program": "dft", "energy_above_hull_meV_per_atom": 0, "band_gap_eV": 0.32, "band_gap_with_spin_orbit_eV": 0.3, "magnetic_order": "ferromagnetic"}, "notes_on_the_results": {"notes": ["Both edges belong to the majority spin.", "HSE06 with spin–orbit coupling isn't set up here for magnets. The change that the coupling makes in r²SCAN would leave a gap of 0.61 eV, but what it does to this partly filled shell there needn't hold in HSE06."]}, "run_times": {"this_property": ["HSE06 single point with band energies, 2 runs (17 atoms, 3×3×3 k-mesh, bands at 4 k-points, spin-polarised): 1.9 to 2.5 min each on 16 vCPUs (AMD EPYC).", "PBEsol+U single point, 2 runs (17 atoms, 3×3×3 k-mesh, spin-polarised): 9 to 15 s each on 4 vCPUs (Intel Xeon).", "PBEsol+U search for the lowest filling of the orbitals (17 atoms, 3×3×3 k-mesh, spin-polarised, light settings): 15 s on 4 vCPUs (Intel Xeon).", "Together these used 72 vCPU-minutes."]}}